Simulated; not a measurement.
{"conductor": "Cu3Al (space group Pmmn)", "space_group": "Pmmn (59)", "shape": "a free-standing wire along [001]", "atoms_in_the_bare_cut's_repeat": "Al7Cu21", "nominal_diameter_nm_at_r²SCAN's_lattice": 0.98, "series": ["The wires of Cu3Al (space group Pmmn) along [001]"], "about": "The ballistic conductance counts the channels that are open along the current, with the atoms at rest. It's the most that this perfect periodic structure could pass, with ideal contacts, and isn't a resistivity: a real line conducts far less once it's longer than a mean free path, and roughness can scatter its surface's states most.", "method": "Plane-wave PAW DFT in VASP, in r²SCAN, PBEsol and RPBE, at 450 eV, with the datasets Al and Cu, about 11 Å of vacuum and no dipole correction. The structure is r²SCAN's, and in PBEsol and RPBE it's scaled evenly to that method's own bulk volume, without being relaxed again. The self-consistent run, which gives the work function, has a Gaussian smearing of 0.06 eV, and k-points that span 60 Å or more. In its fixed potential we took the bands and their slopes at 43 k-points in r²SCAN, on a mesh that is 3 times as fine near the Fermi level. Our own script then continued each level linearly across its cell of that mesh, found the chemical potential at 300 K, and averaged the number of open channels over the electrons' energies. The bulk's values are calculated likewise, along the same direction. The nominal diameter and cross-section are those of a cylinder that holds the conductor's atoms at the bulk's mean volume for an atom. The excess energy is at 0 K, over as much of the bulk crystal as its atoms make. 1 fΩ m² is 10⁻¹⁵ Ω m², and one quantum is 77.5 µS.", "structure_found_by": "Of the round cuts of about this diameter through the crystal, we took the one that breaks the fewest bonds for its girth and keeps near the formula, by a count of bonds and not by DFT. It keeps r²SCAN's bulk lattice along its axis, in the shortest repeat. PBEsol relaxed all its atoms, both as cut and from a shaken start with no symmetry. The shaken one ended no lower, to within 9 meV, so r²SCAN then relaxed the other. Longer repeats and other packings weren't searched, so it needn't be the lowest form, and a real wire might reconstruct or break up. r²SCAN's relaxation has 0.1 eV of smearing, and k-points that span 80 Å or more. With those it also tried a start with parallel moments and one with mixed signs. No moment of 0.1 μB stayed that lowers the cell by 3 meV, so the final runs start with no spin. r²SCAN was also searched again with its final run's settings, from parallel and mixed moments, and the lowest settled state is taken if it's over 3 meV lower, in that method alone and with no further relaxation.", "tests": "Our sums gave free electrons' exact conductance within 1% in one, two and three dimensions, but they can miscount at a node or a small gap, usually upwards, unless the mesh there is very fine. Several metals' bulk conductances are within about 1% of those that a second code, our DFT code, gave by another method, and CoSi's and CuAl2's within 3%. A finer mesh moved most tested bulks' by at most about 1%. In six wires, of Cu, Ru, Mo, NiAl, CoSi and NbAs, a cutoff of 600 eV, 5 Å more vacuum or denser k-points in the self-consistent run moved r²SCAN's conductance by at most 1.3%, its excess energy by 0.2% and its work function by 0.09 eV (2%). Two other settings matter more. ", "lab_check": "The conductance hasn't been checked against measurements. The work functions missed our check, on 24 clean faces of ten elements, in films of 1.5 nm or more, against Derry, Kern and Worth's recommended values (as arXiv:1902.07811 quotes them). On average r²SCAN's were 0.28 eV (5.9%) off, PBEsol's 0.20 eV (4.2%) and RPBE's 0.41 eV (8.7%), mostly too low, where our mark was 5%. Their changes between faces were 38 to 43% off, against a mark of 35%, though about 89% had the right sign.", "doubts": ["Some of these results are doubtful; see the notes after them."], "results": {"r²SCAN": {"ballistic_conductance_along": {"[001]": {"in_quanta_of_2e2_over_h": 4.92, "per_area_of_the_cross_section_per_fOhm_m2": 0.506, "the_bulk's_per_fOhm_m2": 0.944, "over_the_bulk's": 0.536, "quanta_with_the_chemical_potential_shifted_by_eV": {"-0.2": 7.59, "-0.1": 7.33, "+0.1": 6.15, "+0.2": 6.4}, "conductivity_over_the_bulk's_if_all_states_had_one_lifetime": 0.351}}, "density_of_states_at_the_chemical_potential_per_eV_and_atom_of_the_conductor": 0.262, "the_bulk's_density_of_states": 0.305, "work_function_eV": 4.49, "excess_energy_eV_per_atom": 0.574, "excess_energy_per_nominal_surface_J_m2": 1.87}, "PBEsol": {"lengths_scaled_by": 0.998, "ballistic_conductance_along": {"[001]": {"in_quanta_of_2e2_over_h": 5.21, "per_area_of_the_cross_section_per_fOhm_m2": 0.538, "the_bulk's_per_fOhm_m2": 0.957, "over_the_bulk's": 0.562, "quanta_with_the_chemical_potential_shifted_by_eV": {"-0.2": 7.32, "-0.1": 7.79, "+0.1": 6.87, "+0.2": 6.52}, "conductivity_over_the_bulk's_if_all_states_had_one_lifetime": 0.384}}, "density_of_states_at_the_chemical_potential_per_eV_and_atom_of_the_conductor": 0.291, "the_bulk's_density_of_states": 0.322, "work_function_eV": 4.5, "excess_energy_eV_per_atom": 0.589, "excess_energy_per_nominal_surface_J_m2": 1.93}, "RPBE": {"lengths_scaled_by": 1.0232, "ballistic_conductance_along": {"[001]": {"in_quanta_of_2e2_over_h": 5.17, "per_area_of_the_cross_section_per_fOhm_m2": 0.508, "the_bulk's_per_fOhm_m2": 0.936, "over_the_bulk's": 0.543, "quanta_with_the_chemical_potential_shifted_by_eV": {"-0.2": 6.41, "-0.1": 7.94, "+0.1": 6.27, "+0.2": 6.5}, "conductivity_over_the_bulk's_if_all_states_had_one_lifetime": 0.362}}, "density_of_states_at_the_chemical_potential_per_eV_and_atom_of_the_conductor": 0.31, "the_bulk's_density_of_states": 0.336, "work_function_eV": 4.29, "excess_energy_eV_per_atom": 0.449, "excess_energy_per_nominal_surface_J_m2": 1.4}}, "agreement_on_the_conductance_per_area": {"[001]": {"range_across_methods_as_percent_of_their_mean": 6, "it_is": "below the bulk's in every method"}}, "inside_the_wire": {"about": "In r²SCAN. The shares of the conductance along [001] weigh each state by its projections on the atoms' spheres, which favour d orbitals.", "a_bond_joins_atoms_of_the_ideal_cut_within_A": 3.08, "percent_of_the_bulk's_bonds_lost": 25, "mean_change_in_a_bond's_length_percent": -1.2, "widest_distance_across_between_nuclei_A": 8.9, "percent_of_atoms_that_lost_a_bond": 71, "percent_of_the_conductance_on_those": 75}, "structure_in_r²SCAN": {"repeat_A": [[4.4724, 0.0, 0.0]], "currents'_directions": {"[001]": [1.0, 0.0, 0.0]}, "atoms_A": [["Al", 2.932, 3.965, 8.075], ["Cu", 1.526, 6.099, 8.112], ["Cu", 3.767, 6.084, 9.34], ["Cu", 0.7, 3.971, 9.419], ["Cu", 3.733, 6.1, 6.889], ["Cu", 0.691, 4.069, 6.904], ["Al", 1.51, 6.056, 10.618], ["Cu", 2.949, 4.044, 10.578], ["Al", 3.009, 8.358, 8.175], ["Cu", 1.461, 1.885, 8.136], ["Al", 1.433, 6.165, 5.485], ["Cu", 2.94, 3.994, 5.508], ["Cu", 3.685, 1.862, 9.34], ["Cu", 0.776, 8.231, 9.373], ["Cu", 3.737, 1.961, 6.814], ["Cu", 0.783, 3.918, 11.981], ["Cu", 0.774, 8.17, 6.887], ["Cu", 3.773, 6.136, 11.92], ["Al", 1.453, 1.834, 10.664], ["Cu", 3.025, 8.137, 10.639], ["Al", 1.524, 1.982, 5.682], ["Cu", 3.005, 8.081, 5.738], ["Cu", 0.697, 4.042, 4.465], ["Cu", 3.687, 6.039, 4.431], ["Cu", 0.797, 8.054, 11.8], ["Cu", 3.681, 2.046, 11.784], ["Al", 3.049, 4.108, 13.092], ["Cu", 1.527, 6.01, 13.064]]}, "notes_on_the_results": {"doubts": ["In RPBE the conductance changes by over half within 0.1 eV of the chemical potential, so a small error in the levels would move it much."]}, "run_times": ["r²SCAN relaxation of a bulk crystal, in VASP, 2 runs (8 atoms): 101 to 342 s each on 16 vCPUs (AMD EPYC, Intel Xeon).", "r²SCAN bands of a bulk crystal, in VASP (8 atoms): 1,508 s on 32 vCPUs (AMD EPYC).", "PBEsol relaxation of a bulk crystal, in VASP, 2 runs (8 atoms): 50 to 283 s each on 16 vCPUs (AMD EPYC).", "PBEsol bands of a bulk crystal, in VASP (8 atoms): 558 s on 32 vCPUs (AMD EPYC).", "RPBE relaxation of a bulk crystal, in VASP, 2 runs (8 atoms): 68 to 241 s each on 16 vCPUs (AMD EPYC).", "RPBE bands of a bulk crystal, in VASP (8 atoms): 674 s on 32 vCPUs (AMD EPYC).", "PBEsol relaxation of a wire, in VASP, 2 runs (28 atoms): 295 to 397 s each on 32 vCPUs (AMD EPYC).", "r²SCAN relaxation of a wire, in VASP (28 atoms): 3,356 s on 32 vCPUs (AMD EPYC).", "r²SCAN single point of a wire, in VASP, 4 runs (28 atoms): 941 to 1,339 s each on 32 vCPUs (AMD EPYC, Intel Xeon).", "r²SCAN bands of a wire, in VASP (28 atoms): 1,992 s on 32 vCPUs (Intel Xeon).", "r²SCAN single point of a bulk crystal, in VASP (8 atoms): 570 s on 16 vCPUs (AMD EPYC).", "PBEsol bands of a wire, in VASP (28 atoms): 978 s on 32 vCPUs (Intel Xeon).", "PBEsol single point of a bulk crystal, in VASP (8 atoms): 202 s on 16 vCPUs (AMD EPYC).", "RPBE bands of a wire, in VASP (28 atoms): 1,045 s on 32 vCPUs (AMD EPYC).", "RPBE single point of a bulk crystal, in VASP (8 atoms): 217 s on 16 vCPUs (AMD EPYC)."]}